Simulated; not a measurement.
{"formula": "TiP2O7", "space_group": "Pa-3", "property": "orbital make-up of the electronic states", "method": {"name": "r²SCAN, with Löwdin's projections of the states", "program": "our DFT code", "known_error": "In our tests on 61 crystals, our DFT code and VASP agreed within 0.05 eV on a centre and 1 point on a share nine times in ten, but another choice of orbitals often changes a share by 10 to 60% of itself, and typically moves a centre by 0.1 eV, or by 0.3 for an early metal's d and 0.7 for a metal's p."}, "notes": ["Our DFT code projects the states on free atoms' orbitals, made orthogonal by Löwdin's method, and our own script averages over energy, so counts and shares are approximate.", "A shell's centre is the mean energy of the middle 80% of its filled states, over all its element's atoms, and its marks are the means around their 10% and 90% points. Its count includes its share of the bonds, so a formally empty shell has one too.", "What a shell has below the lowest energy that is counted, as in the 2s bands of N, O and F, is left out, so its count can be short.", "Energies are from the valence-band top, and states are counted down to −12 eV. A shell may have gaps between its marks, so its centre is a mean and needn't be a level. Weight in a distant band can pull a mark far out, and the centre too.", "The shares of the highest filled and the lowest empty state are means over any states that are degenerate with them. Those within 0.3 eV can differ, since a flatter band nearby can outweigh that state.", "The rest of the states lies in shells that aren't named, such as most elements' outer s, or in no orbital, as between the atoms. Most metals' empty p shells aren't projected on, so their neighbours' counts and shares take in part of that weight.", "The remaining notes are on the crystal's structure and ground state.", "A real form can lie above another if it is made at high pressure or temperature. DFT can also misrank two forms, as r²SCAN puts rutile above anatase, and hcp Co above bcc.", "In a wide-gap oxide of Ti, V, Nb, Ta, Mo or W, the gap in r²SCAN is typically 0 to 15% below the measured edge of absorption, by our tests."], "structure": {"cell": {"a": 8.142}, "sites": [["Ti", "4a", 0, 0, 0], ["P", "8c", 0.3883, 0.3883, 0.3883], ["O", "4b", 0.5, 0.5, 0.5], ["O", "24d", 0.0583, 0.7129, 0.4147]], "relaxed_in": "r²SCAN", "starting_structure": "a calculated one from the Materials Project"}, "values": {"filled_shells": {"Ti 3d": {"electrons_per_atom": 1.9, "centre_eV": -4.01, "lower_mark_eV": -7.1, "upper_mark_eV": -1.2}, "P 3p": {"electrons_per_atom": 1.0, "centre_eV": -5.38, "lower_mark_eV": -9.6, "upper_mark_eV": -2.0}, "O 2p": {"electrons_per_atom": 5.0, "centre_eV": -2.89, "lower_mark_eV": -6.9, "upper_mark_eV": -0.4}}, "shares_within_0.3_eV_of_the_valence_band_top_percent": {"O 2p": 97, "Ti 3d": 1, "the rest": 1}, "shares_within_0.3_eV_of_the_conduction_band_bottom_percent": {"Ti 3d": 80, "O 2p": 12, "P 3p": 4, "the rest": 3}, "shares_of_the_highest_filled_state_percent": {"O 2p": 98, "Ti 3d": 1, "the rest": 1}, "shares_of_the_lowest_empty_state_percent": {"Ti 3d": 82, "P 3p": 7, "O 2p": 7, "the rest": 4}}, "ground_state": {"method": "r²SCAN", "program": "our DFT code", "energy_above_hull_meV_per_atom": 26, "magnetic_order": "none"}, "notes_on_the_results": {"notes": ["The remaining notes are on the crystal's structure and ground state.", "The crystal lies 26 meV per atom above another structure of this formula, one built by analogy with a form of TiAs₂O₇, in space group P2_1/c."]}, "run_times": {"this_property": ["Our DFT code, r²SCAN single point with density of states (40 atoms, 3×3×3 k-mesh, 7×7×7 k-mesh for the density of states): 22 s on 16 vCPUs (AMD EPYC)."]}}